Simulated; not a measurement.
{"formula": "Ba2In2O5", "space_group": "C2/m", "property": "relaxed structure and formation energy", "method": {"name": "r²SCAN", "program": "dft", "known_error": "On oxides and halides in our tests, it missed measured formation enthalpies by 0.07 eV per atom and volumes by 1% on average. Its competing phases and elements may have used any of our builds. Put on one zero, their energies agreed within 0.13 meV per atom in nine of ten, but about one magnetic run in fifty ended in another state."}, "notes": ["A learned potential took the relaxation's first steps, and DFT finished it. No distortion of lower symmetry was looked for, except any that an order of spins or orbitals brings, so the crystal may be unstable against one.", "The hull is built from a list of measured and predicted phases of these elements, in the same method. Most of those were relaxed by a learned potential and then loosely by DFT, which in a few left the potential's cell as it was.", "A label such as O1 counts that element's sites, in the structure's order.", "The formation energy is relative to bcc Ba, tetragonal In and O₂ molecules.", "The gap of an oxide of Zn, Cd, In or tetravalent Sn in r²SCAN is often half the real one."], "structure": {"cell": {"a": 11.829, "b": 4.347, "c": 6.357, "beta": 108.98}, "sites": [["Ba", "4i", 0.3905, 0, 0.6743], ["In", "4i", 0.1463, 0, 0.8779], ["O", "2a", 0, 0, 0], ["O", "4i", 0.1527, 0, 0.561], ["O", "4i", 0.3348, 0, 0.0669]], "relaxed_in": "r²SCAN", "before_relaxation": {"source": "a calculated one from the Alexandria database", "space_group": "C2/m", "cell": {"a": 12.061, "b": 4.373, "c": 6.49, "beta": 108.5}, "sites": [["Ba", "4i", 0.3886, 0, 0.6758], ["In", "4i", 0.1462, 0, 0.8772], ["O", "2a", 0, 0, 0], ["O", "4i", 0.1528, 0, 0.5628], ["O", "4i", 0.3335, 0, 0.0597]]}}, "values": {"formation_energy_eV_per_atom": -2.254, "energy_above_hull_meV_per_atom": 65, "cohesive_energy_eV_per_atom": 4.82, "band_gap_eV": 2.32, "gap_is_direct": false, "least_direct_gap_eV": 2.35, "density_g_per_cm3": 6.28, "volume_Å3_per_atom": 17.17, "magnetic_order": "none", "dimensions_of_bonding": 3, "is_polar": false, "nearest_neighbours_Å": {"In–O": 2.04, "Ba–O": 2.59}, "neighbours": {"Ba": "7 O at 2.59 to 3.13 Å [1 more O at 3.70 Å]", "In": "5 O at 2.04 to 2.20 Å", "O1": "2 In at 2.11 Å (180° apart) and 4 Ba at 2.99 Å", "O2": "1 In at 2.04 Å and 3 Ba (2 at 2.59 and 1 at 2.67 Å)", "O3": "3 In (1 at 2.16 and 2 at 2.20 Å) and 2 Ba at 2.78 and 3.13 Å"}, "shortest_distances_of_other_pairs_Å": {"In–In": 3.27, "Ba–In": 3.53, "Ba–Ba": 3.92}, "lowest_mixture_of_other_formulas": [{"formula": "Ba3In2O6", "space_group": "I4/mmm", "share_of_atoms": 0.611, "formation_energy_eV_per_atom": -2.413, "structure_is_from": "the Materials Project"}, {"formula": "BaIn2O4", "space_group": "P2_1/m", "share_of_atoms": 0.389, "formation_energy_eV_per_atom": -2.17, "structure_is_from": "OQMD"}], "energy_above_that_mixture_meV_per_atom": 65}, "measured": ["Measured on Ba2In2O5 (Ima2): optical gap 2.94 eV (at an unstated temperature, by diffuse reflectance spectroscopy, on a polycrystal).", "Measured on Ba2In2O5 (Ima2): volume 16.97 Å³/atom (diffraction)."], "notes_on_the_results": {"notes": ["Through its 7 O, Ba shares a face with 1 Ba, edges with 4 Ba and 5 In, and corners with 2 Ba and 3 In. Through its 5 O, In shares edges with 5 Ba and 2 In, and corners with 3 Ba and 3 In (In–O–In 162 to 180°).", "Another structure of this formula, one from the Materials Project in space group Ima2, lies 63 meV per atom below the crystal. That structure has a formation energy of −2.317 eV per atom and 17.0 Å³ per atom, and is listed with 18 atoms in its primitive cell. On its own mesh of k-points, that structure's gap is 1.4 eV in r²SCAN. The Materials Project or the COD lists a sample in that space group.", "No moments survive from a start with parallel spins.", "The band gap is indirect, from the zone-boundary point k = (0.5, 0.5, 0) to Γ. The least direct gap lies at Γ. Here k is in the reciprocal axes of the conventional cell."]}, "run_times": {"relaxation_and_ground_state": ["The learned potential PET-MAD, first guess at the structure, which DFT may not use (9 atoms): 14 s on 4 vCPUs (AMD EPYC).", "r²SCAN single point, 2 runs (9 atoms): 17 s (72 k-points, spin-polarised) and 25 s (288 k-points) on 4 vCPUs (AMD EPYC).", "r²SCAN relaxation (9 atoms, 72 k-points, 5 steps): 17 s on 4 vCPUs (AMD EPYC).", "r²SCAN single point with band energies, 2 runs (9 atoms, 72 k-points): 15 s (bands at 35 k-points) and 26 s (bands at 130 k-points) on 4 vCPUs (AMD EPYC).", "Together these used 7.6 vCPU-minutes."]}}